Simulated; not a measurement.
{"formula": "Mg2AuGa", "space_group": "P2_1/m", "property": "plasma frequency and Fermi velocity", "method": {"name": "r²SCAN", "program": "The DFT code and BoltzTraP2 26.3.1", "known_error": "In our tests on 28 metals, its plasma frequencies missed the measured ones by 13% in the median and were mostly too high, most of all in the magnets Fe and FeSn, at 1.7 and 2.6 times the measured."}, "notes": ["BoltzTraP2 interpolated the bands from 2794 irreducible k-points. The sums over the Fermi surface are at 300 K, without spin–orbit coupling. The plasma frequency is Drude's, unscreened. All electrons are taken to have one mean free path λ, which isn't calculated. Correlations that make electrons heavier are left out."], "values": {"plasma_frequency_eV": 6.41, "rms_fermi_velocity_1e5_m_per_s": 9.45, "resistivity_times_mean_free_path_1e-16_ohm_m2": 12.0, "lowest_plasma_frequency_eV": 5.08, "highest_plasma_frequency_eV": 7.3, "resistivity_times_mean_free_path_along_best_axis_1e-16_ohm_m2": 9.5, "resistivity_times_mean_free_path_along_worst_axis_1e-16_ohm_m2": 17.6}, "structure": {"cell": {"a": 5.455, "b": 4.368, "c": 6.528, "beta": 107.41}, "sites": [["Mg", "2e", 0.1543, 0.25, 0.4217], ["Mg", "2e", 0.2129, 0.25, 0.9214], ["Au", "2e", 0.6275, 0.25, 0.3071], ["Ga", "2e", 0.6641, 0.25, 0.7661]], "relaxed_in": "r²SCAN", "starting_structure": "a calculated one from the Alexandria database"}, "ground_state": {"method": "r²SCAN", "program": "dft", "energy_above_hull_meV_per_atom": 6, "magnetic_order": "none"}, "notes_on_the_results": {"notes": ["The plasma frequency is 7.30 eV along b, 6.64 at 5° from c and 5.08 at 5° from the normal to the bc plane, with a root mean square of 6.41. On their own k-mesh, these sums have 0.33 states per eV and atom at the Fermi level.", "The resistivity times λ is 9.50 × 10⁻¹⁶ Ω m² along b, 11.4 at 6° from c and 17.6 at 6° from the normal to the bc plane, with a harmonic mean of 12.0."]}, "run_times": {"this_property": ["r²SCAN single point with band energies, 8 runs (8 atoms, 300 k-points): from 12 s (bands at 384 k-points) to 25 s (bands at 1,397 k-points) on 16 vCPUs (AMD EPYC), summing to 2.3 min.", "BoltzTraP2, band interpolation and Boltzmann transport, 4 runs (8 atoms, 6 bands): from 12 s (1,020 irreducible k-points) to 51 s (2,794 irreducible k-points) on 4 vCPUs (AMD EPYC), summing to 92 s.", "Together these used 43 vCPU-minutes."]}}